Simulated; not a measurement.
{"formula": "MgAl2TeSe3", "space_group": "P1", "property": "surface energy and band edges", "of": {"face": "(0 1 0)", "terminations": ["Mg, with Te at 0.73 Å beneath it as cut", "Se, with Al at 0.67 Å, Se at 1.36 Å and Al at 1.85 Å beneath it as cut"]}, "method": {"name": "r²SCAN+rVV10 on a slab", "program": "dft"}, "notes": ["The cut breaks 5.6 Mg–Se (2.58 Å) and 2.8 Al–Te (2.60 Å) bonds per nm², for the two new faces together.", "The slab's two sides differ, so its energy and stress are their means, and any pair of numbers is in the order of the terminations.", "The slab is bare and stoichiometric. A learned potential (PET-OMat) chose its cut.", "The values leave out spin–orbit coupling.", "The remaining notes are on the crystal's structure and ground state.", "The gap in r²SCAN+rVV10 is typically 20 to 30% too narrow, by our tests."], "caution": "Some of these results are doubtful; see the notes after them.", "values": {"mean_surface_energy_J_per_m2": null, "ionisation_energy_eV": null, "electron_affinity_eV": null}, "structure": {"cell": {"a": 5.813, "b": 5.918, "c": 6.777, "alpha": 114.17, "beta": 114.57, "gamma": 91.13}, "sites": [["Mg", "1a", 0, 0, 0], ["Al", "1a", 0.2155, 0.739, 0.4786], ["Al", "1a", 0.4734, 0.5148, 0.9916], ["Te", "1a", 0.5923, 0.1392, 0.7078], ["Se", "1a", 0.1052, 0.6082, 0.7261], ["Se", "1a", 0.372, 0.4054, 0.2553], ["Se", "1a", 0.8476, 0.8663, 0.2523]], "relaxed_in": "r²SCAN+rVV10", "starting_structure": "a calculated one from the Open Quantum Materials Database", "slab": {"atoms": 28, "thickness_A": 21.0, "surface_cell": {"a": 5.81, "b": 6.78, "gamma": 65.4}}}, "ground_state": {"method": "r²SCAN+rVV10", "program": "dft", "energy_above_hull_meV_per_atom": 11, "magnetic_order": "none"}, "notes_on_the_results": {"notes": ["As cut, the slab has an electric field inside, from a polar cut or from charge that passes between its sides, and it wasn't relaxed. Another termination of this face needn't have one. Such a field tilts a slab's levels, and makes its energy depend on its thickness. So its figures are unreliable, and none is given as a value."], "on_the_method": {"known_error": "None applies, since it gives no value."}}, "run_times": {"this_property": ["The learned potential PET-OMat, first guess at the structure, which DFT may not use (7 atoms): 10 s on 4 vCPUs (AMD EPYC).", "The learned potential PET-OMat, screening and relaxations of candidate slabs, 6 runs (at most 128 atoms): from 37 s (1 face) to 3.0 min (12 faces) on 16 vCPUs, summing to 8.4 min.", "r²SCAN+rVV10 single point, 28 runs: from 8 s (14 atoms, 40 k-points) to 3.8 min (56 atoms, 50 k-points, cell with vacuum) on 16 vCPUs (AMD EPYC), summing to 26 min.", "r²SCAN+rVV10 single point, 5 runs (7 atoms): from 8 s (54 k-points) to 14 s (60 k-points) on 4 vCPUs (AMD EPYC), summing to 52 s.", "r²SCAN+rVV10 relaxation in a fixed cell, 2 runs (6 k-points, cell with vacuum): 46 s (42 atoms, 7 steps) and 2.3 min (56 atoms, 11 steps) on 16 vCPUs (AMD EPYC).", "r²SCAN+rVV10 single point with band energies (56 atoms, 8 k-points, bands at 22 k-points, cell with vacuum): 1.9 min on 16 vCPUs (AMD EPYC).", "r²SCAN+rVV10 single point with band energies, 2 runs (7 atoms, bands at 1 k-point): 12 s (45 k-points) and 15 s (4×4×4 k-mesh) on 4 vCPUs (AMD EPYC).", "HSE06 single point with band energies (7 atoms, 4×4×4 k-mesh, bands at 1 k-point): 26 s on 16 vCPUs (AMD EPYC).", "HSE06 single point (42 atoms, 6 k-points, cell with vacuum): 2.5 min on 16 vCPUs (AMD EPYC).", "Together these used 11 vCPU-hours.", "These runs were for 9 cuts of its faces together."]}}